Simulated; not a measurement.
{"formula": "Na3MgHP2O8", "space_group": "P-1", "property": "orbital make-up of the electronic states", "method": {"name": "r²SCAN, with Löwdin's projections of the states", "program": "our DFT code", "known_error": "In our tests on 61 crystals, our DFT code and VASP agreed within 0.05 eV on a centre and 1 point on a share nine times in ten, but another choice of orbitals often changes a share by 10 to 60% of itself, and typically moves a centre by 0.1 eV, or by 0.3 for an early metal's d and 0.7 for a metal's p."}, "notes": ["Our DFT code projects the states on free atoms' orbitals, made orthogonal by Löwdin's method, and our own script averages over energy, so counts and shares are approximate.", "A shell's centre is the mean energy of the middle 80% of its filled states, over all its element's atoms, and its marks are the means around their 10% and 90% points. Its count includes its share of the bonds, so a formally empty shell has one too.", "What a shell has below the lowest energy that is counted, as in the 2s bands of N, O and F, is left out, so its count can be short.", "Energies are from the valence-band top, and states are counted down to −12 eV. A shell may have gaps between its marks, so its centre is a mean and needn't be a level. Weight in a distant band can pull a mark far out, and the centre too.", "The shares of the highest filled and the lowest empty state are means over any states that are degenerate with them. Those within 0.3 eV can differ, since a flatter band nearby can outweigh that state.", "The remaining notes are on the crystal's structure and ground state.", "The gap in r²SCAN is typically 20 to 30% too narrow, by our tests."], "caution": "Some of these results are doubtful; see the notes after them.", "structure": {"cell": {"a": 5.148, "b": 5.196, "c": 6.806, "alpha": 90.42, "beta": 91.74, "gamma": 117.17}, "sites": [["Na", "1a", 0, 0, 0], ["Na", "2i", 0.3375, 0.7029, 0.713], ["Mg", "1b", 0, 0, 0.5], ["H", "1c", 0, 0.5, 0], ["P", "2i", 0.3384, 0.6451, 0.2568], ["O", "2i", 0.2114, 0.3177, 0.2887], ["O", "2i", 0.2146, 0.783, 0.4006], ["O", "2i", 0.2414, 0.6863, 0.0428], ["O", "2i", 0.3269, 0.2078, 0.7275]], "relaxed_in": "r²SCAN", "starting_structure": "a measured one from the Crystallography Open Database"}, "values": {"filled_shells": {"H 1s": {"electrons_per_atom": 0.4, "centre_eV": -7.52, "lower_mark_eV": -8.5, "upper_mark_eV": -4.4}, "P 3p": {"electrons_per_atom": 1.1, "centre_eV": -4.77, "lower_mark_eV": -6.2, "upper_mark_eV": -2.7}, "O 2p": {"electrons_per_atom": 5.1, "centre_eV": -2.53, "lower_mark_eV": -6.0, "upper_mark_eV": -0.4}}, "shares_within_0.3_eV_of_the_valence_band_top_percent": {"O 2p": 99, "the rest": 1}, "shares_within_0.3_eV_of_the_conduction_band_bottom_percent": {"O 2p": 2, "H 1s": 1, "the rest": 97}, "shares_of_the_highest_filled_state_percent": {"O 2p": 99, "the rest": 1}, "shares_of_the_lowest_empty_state_percent": {"H 1s": 1, "the rest": 98}}, "ground_state": {"method": "r²SCAN", "program": "our DFT code", "energy_above_hull_meV_per_atom": 0, "magnetic_order": "none"}, "notes_on_the_results": {"notes": ["The rest of the states lies in shells that aren't named, such as most elements' outer s, or in no orbital, as between the atoms. At the conduction-band bottom it is so large that the named shells are a poor description. Most metals' empty p shells aren't projected on, so their neighbours' counts and shares take in part of that weight."]}, "run_times": {"this_property": ["Our DFT code, r²SCAN single point with density of states (15 atoms, 144 k-points, 1,152-point k-mesh for the density of states): 30 s on 16 vCPUs (AMD EPYC)."]}}